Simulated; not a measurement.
{"formula": "CoCu", "space_group": "R-3m", "property": "magnetic ground state among collinear orders", "method": {"name": "r²SCAN", "program": "dft", "known_error": "On metals of V to Ni other than oxides and halides in our tests, it told rightly whether a magnet has a net moment or is an antiferromagnet in 82 of 96, made strong magnets' net moments 14% too large on average, and gave moments to 13 of 22 that have no magnetic order. Its competing phases and elements may have used any of our builds. Put on one zero, their energies agreed within 0.13 meV per atom in nine of ten, but about one magnetic run in fifty ended in another state."}, "notes": ["The moments are spins alone, and a site's is that within a sphere whose radius is about 0.4 of its atom's shortest bond.", "A label such as Co1 counts that element's sites, in the structure's order.", "Moments that are too large can reverse the polarisation's sign, as they do in iron.", "r²SCAN puts the magnetic metals Cr, Fe and Co too low in energy beside many of their compounds, so one that has been made can seem unstable, most of all where that element is among its competing phases.", "In our tests r²SCAN made most magnetic metals' net moments too large, a few by over half. A weak moment can be several times too large, and even a large one may not be real."], "caution": "Some of these results are doubtful; see the notes after them.", "structure": {"cell": {"a": 2.497, "c": 49.344}, "sites": [["Co", "6c", 0, 0, 0.0608], ["Co", "6c", 0, 0, 0.3127], ["Cu", "6c", 0, 0, 0.1878], ["Cu", "6c", 0, 0, 0.4367]], "relaxed_in": "r²SCAN", "starting_structure": "a calculated one from the Open Quantum Materials Database"}, "values": {"magnetic_order": "ferromagnetic", "kind_of_order_is_decided_in_this_method": false, "net_moment_μB_per_formula_unit": 1.81, "magnetisation_T": 0.95, "site_moments_μB": {"Co1": 1.92, "Co2": 1.94}, "spin_polarisation_at_fermi_level_percent": -49, "list_of_orders": [{"order": "parallel spins", "energy_meV_per_magnetic_atom": 0}, {"order": "spins opposed in none of the Co1–Co2 pairs at 2.45 Å, none of the Co2–Co2 pairs at 2.50 Å and all of the Co1–Co1 pairs at 10.54 Å", "energy_meV_per_magnetic_atom": 0.5}, {"order": "spins opposed in none of the Co1–Co2 pairs at 2.45 Å, 1/3 of the Co2–Co2 pairs at 2.50 Å and none of the Co1–Co1 pairs at 10.54 Å", "energy_meV_per_magnetic_atom": 82}, {"order": "spins opposed in all of the Co1–Co2 pairs at 2.45 Å, none of the Co2–Co2 pairs at 2.50 Å and all of the Co1–Co1 pairs at 10.54 Å", "energy_meV_per_magnetic_atom": 199}]}, "ground_state": {"method": "r²SCAN", "program": "dft", "energy_above_hull_meV_per_atom": 40}, "notes_on_the_results": {"notes": ["By their coarse meshes of k-points, the list's energies can be several meV off.", "The polarisation is averaged over about 0.1 eV, and is negative since it favours the minority spin.", "The magnetic order is undecided, since the lowest states are too close to rank with confidence. One of them has opposed spins and no net moment, and the values are for another.", "No state is clearly lower than this one, of those found from 20 collinear starts. The list's distances and energies, per Co, are from rougher runs with fewer k-points, on the structure relaxed from parallel spins. With the two compared states relaxed and with the full k-points, the best other state lies 0.3 meV per Co lower. That is so slight that parallel spins are shown by convention. The list leaves out further states, from +84 up."]}}